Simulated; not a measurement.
{"formula": "CrAsSe3", "space_group": "Pnma", "property": "effective masses", "method": {"name": "r²SCAN+rVV10 without spin–orbit coupling or phonons, as the bare bands' conductivity masses, averaged over each edge's carriers at 300 K", "program": "The DFT code and BoltzTraP2 26.3.1", "known_error": "We have no test on magnets, whose masses depend strongly on the functional."}, "notes": ["A carrier's mass is the harmonic mean over directions.", "The distance to the next band is the least at one k-point, among the states within 0.1 eV of the edge.", "A density-of-states mass is that of one band with both spins which would hold as many carriers.", "The moments are held in their order, which a real crystal may have lost at 300 K. Another order, even of nearly the same energy, can halve or double a heavy mass.", "The remaining notes are on the crystal's structure and ground state.", "Without a U, the gap in r²SCAN+rVV10 of a compound with moments on an open d shell can be several times too narrow.", "r²SCAN+rVV10 can choose the wrong magnetic order, or give one to a crystal that really has none."], "caution": "Some of these results are doubtful; see the notes after them.", "structure": {"cell": {"a": 9.336, "b": 3.676, "c": 13.117}, "sites": [["Cr", "4c", 0.1547, 0.25, 0.0419], ["As", "4c", 0.0491, 0.25, 0.6464], ["Se", "4c", -0.0019, 0.25, 0.8883], ["Se", "4c", 0.1705, 0.25, 0.4797], ["Se", "4c", 0.293, 0.25, 0.2089]], "relaxed_in": "r²SCAN+rVV10", "starting_structure": "a calculated one from the Alexandria database"}, "values": {"electron_mass_mₑ": 0.41, "electron_masses_by_direction_mₑ": {"along b": 0.2, "along c": 0.86, "along a": 0.89}, "electron_density_of_states_mass_mₑ": 0.33, "effective_density_of_conduction_states_at_300_K_per_cm3": 4.7e+18, "conduction_bottom_at": "Γ", "distance_to_the_next_conduction_band_of_its_spin_eV": 0.14, "distance_to_the_conduction_bottom_of_the_other_spin_eV": 0.15, "hole_mass_mₑ": 1.1, "hole_masses_by_direction_mₑ": {"along a": 0.94, "along b": 1.0, "along c": 1.5}, "hole_density_of_states_mass_mₑ": 0.87, "effective_density_of_valence_states_at_300_K_per_cm3": 2e+19, "valence_top_at": "Γ", "distance_to_the_next_valence_band_of_its_spin_eV": 0.01, "distance_to_the_valence_top_of_the_other_spin_eV": 0.25}, "ground_state": {"method": "r²SCAN+rVV10", "program": "dft", "energy_above_hull_meV_per_atom": 0, "magnetic_order": "ferromagnetic"}, "notes_on_the_results": {"notes": ["The gap of these bands, 0.58 eV, is well under HSE06's, 1.07, but HSE06 can overstate the gaps of such compounds, so either may be the nearer.", "The real crystal may be a metal, without these band edges."]}, "run_times": {"this_property": ["r²SCAN+rVV10 single point with band energies, 6 runs (20 atoms, 80 k-points, spin-polarised): from 34 s (bands at 36 k-points) to 2.1 min (bands at 320 k-points) on 16 vCPUs (AMD EPYC), summing to 8.4 min.", "BoltzTraP2, band interpolation and Boltzmann transport (20 atoms, 15 bands, 637 irreducible k-points): 18 s on 4 vCPUs (Intel Xeon).", "Together these used 2.3 vCPU-hours."]}}